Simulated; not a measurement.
{"formula": "La4Bi2PSe", "space_group": "P2/m", "property": "plasma frequency and Fermi velocity", "method": {"name": "r²SCAN+rVV10", "program": "The DFT code and BoltzTraP2 26.3.1", "known_error": "In our tests on 28 metals, its plasma frequencies missed the measured ones by 13% in the median and were mostly too high, most of all in the magnets Fe and FeSn, at 1.7 and 2.6 times the measured."}, "notes": ["BoltzTraP2 interpolated the bands from 638 irreducible k-points. The sums over the Fermi surface are at 300 K, without spin–orbit coupling. The plasma frequency is Drude's, unscreened. All electrons are taken to have one mean free path λ, which isn't calculated. Correlations that make electrons heavier are left out."], "values": {"plasma_frequency_eV": 2.99, "rms_fermi_velocity_1e5_m_per_s": 5.91, "resistivity_times_mean_free_path_1e-16_ohm_m2": 32.6, "lowest_plasma_frequency_eV": 2.91, "highest_plasma_frequency_eV": 3.04, "resistivity_times_mean_free_path_along_best_axis_1e-16_ohm_m2": 31.9, "resistivity_times_mean_free_path_along_worst_axis_1e-16_ohm_m2": 34.4}, "structure": {"cell": {"a": 7.759, "b": 4.477, "c": 7.779, "beta": 109.26}, "sites": [["La", "2m", 0.2363, 0, 0.7284], ["La", "2n", 0.2487, 0.5, 0.2676], ["Bi", "1a", 0, 0, 0], ["Bi", "1e", 0.5, 0.5, 0], ["P", "1f", 0, 0.5, 0.5], ["Se", "1g", 0.5, 0, 0.5]], "relaxed_in": "r²SCAN+rVV10", "starting_structure": "a calculated one from the Alexandria database"}, "ground_state": {"method": "r²SCAN+rVV10", "program": "dft", "energy_above_hull_meV_per_atom": 51, "magnetic_order": "none"}, "notes_on_the_results": {"notes": ["The plasma frequency is 3.04 eV along b, 3.01 at 2° from the normal to the bc plane and 2.91 at 2° from c, with a root mean square of 2.99. On their own k-mesh, these sums have 0.31 states per eV and atom at the Fermi level.", "The resistivity times λ is 34.4 × 10⁻¹⁶ Ω m² at 9° from c and 31.9 across that direction, with a harmonic mean of 32.6."]}, "run_times": {"this_property": ["r²SCAN+rVV10 single point with band energies, 5 runs (8 atoms, 168 k-points): from 13 s (bands at 91 k-points) to 20 s (bands at 320 k-points) on 16 vCPUs (AMD EPYC), summing to 86 s.", "BoltzTraP2, band interpolation and Boltzmann transport, 3 runs (8 atoms, 2 bands): from 2 s (91 irreducible k-points) to 3 s (638 irreducible k-points) on 4 vCPUs (AMD EPYC), summing to 7 s.", "Together these used 23 vCPU-minutes."]}}